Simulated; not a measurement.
{"material": "amorphous Si₄O₅N₂", "defect": "In in place of Si", "method": "These results are calculated by density functional theory, in the hybrid HSE06 unless a key names another functional. The film is modelled by 6 periodic cells, with no surface, which were chosen from 32 for a low energy, a wide gap and few dangling bonds. First learned NEP potentials quenched them from the melt at about 4 K/ps and a chosen density, with springs against gas molecules, and the learned PET-MAD-S 1.6 annealed those. r²SCAN then aged each by keeping whichever of over 100 local disturbances lowered it, and r²SCAN+rVV10 relaxed it to zero stress. Plain r²SCAN then relaxed its atoms once more. Each site is a random Si atom of a cell. The film only relaxes about the defect, and isn't melted or annealed with it, so an impurity that was there during growth may be bonded otherwise. Our plane-wave PAW DFT code relaxed each charge at fixed volume and spin, first in r²SCAN (500 eV) from distorted starts and from the neighbouring charges' structures, and then in HSE06 (450 eV) from the best of those, at the k-point (¼, ¼, ¼), with Γ too for the band edges. Spin–orbit coupling and zero-point motion are left out. Charged cells have Kumagai and Oba's correction, and vertical levels that of Gake et al., both in our own code, with the film's dielectric constants from perturbation theory in r²SCAN, at Γ in one to three of its cells.", "known_error": "In our tests, mostly on vacancies, H and main-group guests in oxides and nitrides, a site's thermodynamic level in HSE06 moved by 0.05 eV in VASP at the same structures (root mean square), by 0.2 in a cell four times as large, and by 0.2 with 60% more starts, which moved a mean of six sites by 0.1. Most hardly moved, and a few by 1 eV or more. Those starts moved HSE06's vertical levels by 0.4 eV, and formation energies in both HSE06 and r²SCAN by 0.2, apart from two sites in Si₃N₄. Where we compared them, HSE06's gaps of such cells lay from about 1.5 eV under measured ones (SiO₂ and AlN) to about 1 over (Nb₂O₅), so whether a level near an edge is in a real film's gap isn't settled.", "check_against_measurements": "We found no measured level of an identified defect in an amorphous nitride. In HSE06, eleven vertical levels in amorphous oxides were 0.9 eV from measured absorption, photoemission and detrapping energies (root mean square), which misses our bar of 0.6, though an absorption also has the attraction that these leave out. The error in a change was 1.2 eV, against 2.1 for predicting none. HSE06's thermodynamic levels in two silicate glasses failed against redox potentials in melts: under 80% of pairs were in order, and changes were worse than predicting none. A melt compensates each charge and these cells don't, and the errors follow the defect's charge, by about 1 eV for each unit.", "warnings": ["Some of these results are doubtful; see the notes after them."], "definitions": "A level is the Fermi level at which two relaxed charges are equal in energy, whatever barrier lies between them. A vertical level keeps the atoms of its first charge, and has no attraction between electron and hole. Each method's edges are its own highest filled and lowest empty levels of the same cell with nothing added. They can be tail states, and they and the film's own traps can lie on the miscoordinated atoms that a fast quench leaves. U is the level at which a charge gains an electron less that at which it loses one. It is given only at sites where every carrier is on or beside the defect, and the spin on the In changes in both steps with no bond between anions made or broken, so its mean needn't be the difference of the mean levels. A carrier counts as spread if under about half of it lies in a sphere of 15 atoms' volume. So small a cell can't hold a shallow, hydrogen-like state. A state with no unpaired electron is spin-restricted. Each method has its own state of each charge, which is the lowest that it found, except that one with a spread carrier has to be 0.7 eV lower to count, and one with a carrier trapped elsewhere 0.5 eV. Charges that weren't tried can be lower, as the film itself can trap further carriers. A bond is any contact within 0.45 Å of the covalent radii's sum that no third atom bridges at over 80°. Formation energies have the Fermi level at the method's own valence edge, and exchange atoms with tetragonal In and Si. They leave out what the glass itself gained, where undoing the defect shows a gain. If the In held all the change, its formal valence would be the charge plus 4. An atom's spin or share is that in its Voronoi cell.", "charges_tried": ["0", "−1", "−2"], "charges_left_out_as_too_large_for_the_cell": ["−3"], "site": "6 of 6", "place_angstrom": [5.31, 1.65, 8.22], "bonds_of_the_Si_that_was_there_in_r2scan": "O at 1.59, O at 1.65, N at 1.69, N at 1.75 Å", "the_host_cells_atoms_by_number_of_bonds_in_r2scan": {"N": {"2": 1, "3": 19}, "O": {"2": 50}, "Si": {"3": 1, "4": 39}}, "structure_before_relaxing_made_from_the_r2scan_host": {"lattice_angstrom": [[11.639, 0.125, -0.219], [0.125, 11.409, -0.137], [-0.219, -0.137, 11.221]], "positions_angstrom": {"N1": [8.12, 10.41, 4.03], "N2": [9.36, 0.56, 6.52], "N3": [5.11, 6.68, 9.82], "N4": [4.92, 9.62, 1.82], "N5": [10.39, 4.58, 4.05], "N6": [7.69, 3.04, 0.42], "N7": [8.94, 5.2, 1.93], "N8": [-0.1, 7.8, 9.24], "N9": [3.77, 2.01, 8.81], "N10": [6.03, 2.82, 7.15], "N11": [2.62, 10.43, 1.35], "N12": [6.72, 1.04, 2.52], "N13": [0.15, 7.5, 0.45], "N14": [10.82, 1.34, 8.37], "N15": [5.14, 2.8, 1.83], "N16": [5.77, 8.65, 4.25], "N17": [9.09, 8.79, 10.3], "N18": [6.52, 9.17, 8.76], "N19": [7.24, 10.09, 6.27], "N20": [10.32, 3.21, 6.05], "O21": [1.63, 0.79, 9.92], "O22": [9.0, 10.52, 8.47], "O23": [10.14, 2.74, 1.54], "O24": [1.78, 6.83, 2.58], "O25": [3.99, 0.15, 11.02], "O26": [11.39, 1.98, 3.76], "O27": [6.8, 8.66, 0.02], "O28": [10.94, 6.97, 2.81], "O29": [6.47, 1.94, 9.36], "O30": [1.51, 8.33, 7.02], "O31": [6.81, 4.61, 9.1], "O32": [7.72, 3.83, 5.15], "O33": [6.71, 7.11, 2.31], "O34": [9.65, 4.24, 10.77], "O35": [1.25, 3.5, 5.06], "O36": [3.26, 4.7, 9.05], "O37": [4.26, 7.05, 2.67], "O38": [3.21, 3.71, 6.64], "O39": [8.88, 7.87, 1.41], "O40": [0.13, 2.66, 10.81], "O41": [3.54, 6.96, 7.78], "O42": [3.2, 2.75, 0.05], "O43": [8.24, 10.43, 1.23], "O44": [1.72, 5.82, 6.23], "O45": [9.09, 5.71, 6.29], "O46": [4.17, 9.08, 10.32], "O47": [1.31, 2.94, 8.44], "O48": [11.62, 4.85, 1.42], "O49": [5.34, 0.11, 7.84], "O50": [7.44, 6.06, 0.03], "O51": [4.67, 9.39, 6.62], "O52": [8.29, 7.85, 5.11], "O53": [3.16, 5.06, 4.18], "O54": [0.12, 10.09, -0.1], "O55": [5.31, 2.63, 4.48], "O56": [4.01, 0.62, 3.23], "O57": [0.45, 9.22, 2.4], "O58": [0.14, 0.42, 1.9], "O59": [3.25, 4.86, 1.61], "O60": [8.62, 7.87, 7.78], "O61": [3.39, 7.6, 5.29], "O62": [9.38, 0.69, 2.84], "O63": [10.71, 7.83, 6.32], "O64": [7.2, 1.27, 5.3], "O65": [5.22, 4.52, -0.13], "O66": [11.38, 10.12, 7.49], "O67": [0.38, 5.12, 10.25], "O68": [3.37, 9.87, 4.19], "O69": [2.34, 6.84, 10.17], "O70": [8.63, 2.96, 8.0], "Si71": [11.46, 4.39, -0.17], "Si72": [0.51, 1.89, 9.44], "Si73": [4.17, 3.78, 0.84], "Si74": [3.1, 5.95, 2.8], "Si75": [10.68, 1.49, 2.4], "Si76": [2.38, 4.53, 5.5], "Si77": [6.56, 2.73, 5.54], "Si78": [10.83, 8.68, 10.42], "Si79": [4.06, 10.2, 0.36], "Si80": [3.13, 1.33, 10.28], "Si81": [7.97, 6.51, 1.48], "Si82": [9.78, 2.12, 7.2], "Si83": [5.96, 10.03, 7.37], "Si84": [7.32, 9.12, 4.83], "Si85": [7.12, 3.17, 8.47], "Si86": [9.25, 4.4, 5.37], "Si87": [10.52, 5.41, 2.57], "Si88": [3.54, 6.28, 9.24], "Si89": [11.34, 3.29, 4.67], "Si90": [5.46, 8.11, 2.62], "Si91": [0.43, 7.6, 2.13], "Si92": [8.14, 11.36, 5.52], "Si93": [6.05, 5.34, 10.33], "Si94": [9.06, 3.79, 0.85], "Si95": [4.32, 8.9, 5.12], "Si96": [8.29, 9.09, 8.79], "Si97": [2.52, 7.18, 6.57], "Si98": [2.87, 3.36, 8.21], "Si99": [8.32, 9.03, 0.45], "Si100": [0.73, 6.69, 10.3], "Si101": [0.03, 8.41, 7.64], "Si102": [8.13, 11.3, 2.59], "Si103": [9.18, 7.32, 6.36], "Si104": [0.88, 10.41, 1.33], "Si105": [5.59, 8.34, 9.97], "Si106": [10.26, 11.23, 7.73], "Si107": [6.69, 2.3, 1.39], "Si108": [5.2, 1.7, 3.16], "Si109": [3.7, 10.49, 2.74], "In110": [5.31, 1.65, 8.22]}}, "gap_in_hse06_ev": 5.7, "gap_in_r2scan_ev": 4.69, "levels": [{"charges": "0/−1", "above_valence_edge_in_hse06_ev": 1.39, "below_conduction_edge_in_hse06_ev": 4.31, "above_valence_edge_in_r2scan_ev": 0.86, "notes_on_hse06": ["Here the spin changes on the atoms beside the In, and hardly on the In itself."]}, {"charges": "−1/−2", "above_valence_edge_in_hse06_ev": 4.96, "below_conduction_edge_in_hse06_ev": 0.74, "above_valence_edge_in_r2scan_ev": 4.78, "notes_on_hse06": ["Here a carrier lies mainly on the film's atoms beyond the defect's first neighbours at charge −2, in a trap that the film has anyway or that the defect made."]}], "vertical_levels": [{"from_charge": "0", "to_charge": "−1", "above_valence_edge_in_hse06_ev": 2.67, "below_conduction_edge_in_hse06_ev": 3.03}, {"from_charge": "−1", "to_charge": "0", "above_valence_edge_in_hse06_ev": 0.52, "below_conduction_edge_in_hse06_ev": 5.18}], "states_in_hse06": [{"charge": "0", "unpaired_electrons": 1, "carriers": "on or beside the defect", "lowest_of_the_charges_tried_at_fermi_levels": "below 1.39 eV", "formation_energy_in_r2scan_ev": 6.43, "bonds_of_the_added_In": "O at 1.93, N at 1.99, N at 2.07, O at 2.19 Å", "atoms_with_most_spin": [{"atom": "O29", "spin": 0.53, "from_the_added_atom_angstrom": 2.2, "bonds": "Si at 1.65, In at 2.19 Å"}, {"atom": "N6", "spin": 0.28, "from_the_added_atom_angstrom": 4.2, "bonds": "Si at 1.59, Si at 1.67 Å"}, {"atom": "N10", "spin": 0.11, "from_the_added_atom_angstrom": 2.1, "bonds": "Si at 1.68, Si at 1.71, In at 2.07 Å"}], "unpaired_electrons_tried_in_either_method": [1], "starts": {"HSE06": 3, "r²SCAN": 15}, "largest_force_ev_per_angstrom": 0.022, "relaxed_positions_of_atoms_that_moved_over_0.15_angstrom": {"N2": [9.24, 0.64, 6.56], "N5": [10.54, 4.56, 3.98], "N6": [7.71, 2.92, 0.27], "N9": [3.55, 2.09, 8.94], "N10": [6.32, 3.21, 7.04], "N18": [6.57, 8.89, 8.75], "N20": [10.48, 3.16, 5.96], "O26": [11.49, 1.96, 3.65], "O29": [6.97, 2.22, 9.36], "O31": [6.92, 4.84, 9.1], "O32": [7.95, 3.71, 4.9], "O35": [1.39, 3.48, 4.96], "O36": [3.06, 4.75, 9.07], "O42": [3.08, 2.71, 0.22], "O47": [1.14, 2.95, 8.4], "O49": [5.47, -0.17, 8.39], "O50": [7.22, 5.92, 0.22], "O55": [5.43, 2.78, 4.41], "O59": [3.4, 4.89, 1.62], "O64": [6.98, 1.23, 5.4], "O65": [5.17, 4.33, -0.31], "O70": [8.88, 3.28, 7.89], "Si77": [6.7, 2.83, 5.45], "Si83": [5.97, 9.92, 7.49], "Si85": [7.36, 3.48, 8.37], "Si86": [9.41, 4.36, 5.27], "Si89": [11.48, 3.26, 4.58], "Si98": [2.71, 3.39, 8.27], "In110": [5.29, 1.72, 8.05]}}, {"charge": "−1", "unpaired_electrons": 0, "lowest_of_the_charges_tried_at_fermi_levels": "above 1.39 eV and below 4.96 eV", "formation_energy_in_r2scan_ev": 7.29, "correction_included_in_hse06_ev": 0.24, "bonds_of_the_added_In": "O at 1.95, N at 2.02, O at 2.06, N at 2.12 Å", "unpaired_electrons_tried_in_either_method": [0], "starts": {"HSE06": 2, "r²SCAN": 8}, "largest_force_ev_per_angstrom": 0.011, "relaxed_positions_of_atoms_that_moved_over_0.15_angstrom": {"N5": [10.56, 4.56, 3.99], "N9": [3.56, 2.1, 8.93], "N10": [6.21, 3.31, 6.97], "N18": [6.55, 8.97, 8.77], "N20": [10.45, 3.17, 5.96], "O22": [9.02, 10.39, 8.39], "O29": [6.93, 2.0, 9.13], "O32": [7.93, 3.74, 4.86], "O35": [1.38, 3.43, 4.95], "O36": [3.05, 4.74, 9.09], "O42": [3.07, 2.69, 0.2], "O45": [9.15, 5.7, 6.14], "O47": [1.13, 2.97, 8.4], "O49": [5.06, -0.25, 8.18], "O50": [7.26, 5.97, 0.19], "O51": [4.68, 9.16, 6.64], "O55": [5.38, 2.76, 4.39], "O64": [7.01, 1.29, 5.4], "O65": [5.15, 4.38, -0.24], "O70": [8.81, 3.28, 7.83], "Si77": [6.65, 2.88, 5.44], "Si83": [5.89, 9.9, 7.46], "Si85": [7.26, 3.34, 8.34], "Si86": [9.39, 4.37, 5.26], "Si89": [11.46, 3.25, 4.59], "Si98": [2.71, 3.38, 8.27], "In110": [5.27, 1.68, 7.95]}}, {"charge": "−2", "unpaired_electrons": 1, "carriers": "some trapped elsewhere in the film", "lowest_of_the_charges_tried_at_fermi_levels": "above 4.96 eV", "formation_energy_in_r2scan_ev": 12.07, "correction_included_in_hse06_ev": 1.06, "bonds_of_the_added_In": "O at 1.96, N at 2.02, O at 2.05, N at 2.14 Å", "atoms_with_most_spin": [{"atom": "Si107", "spin": 0.63, "from_the_added_atom_angstrom": 4.3, "bonds": "N at 1.61, N at 1.78, N at 1.81 Å"}], "other_minima": [{"uncorrected_energy_over_this_in_hse06_ev": 0.56, "unpaired_electrons": 1, "carriers": "on or beside the defect"}], "unpaired_electrons_tried_in_either_method": [1], "starts": {"HSE06": 2, "r²SCAN": 11}, "largest_force_ev_per_angstrom": 0.042, "relaxed_positions_of_atoms_that_moved_over_0.15_angstrom": {"N5": [10.58, 4.57, 4.0], "N6": [7.57, 3.12, 0.59], "N9": [3.54, 2.07, 8.88], "N10": [6.21, 3.35, 6.95], "N15": [5.09, 2.6, 1.68], "N18": [6.55, 8.95, 8.78], "N20": [10.49, 3.17, 5.96], "O21": [1.47, 0.79, 9.94], "O25": [3.82, 0.11, 10.98], "O29": [6.99, 2.03, 9.1], "O31": [6.91, 4.72, 9.16], "O32": [7.97, 3.73, 4.88], "O33": [6.82, 7.23, 2.46], "O35": [1.4, 3.45, 4.92], "O36": [3.05, 4.73, 9.05], "O42": [3.01, 2.72, 0.11], "O43": [8.29, 10.31, 1.33], "O45": [9.18, 5.71, 6.15], "O47": [1.12, 2.98, 8.39], "O49": [5.12, -0.23, 8.21], "O50": [7.22, 5.99, 0.24], "O51": [4.67, 9.21, 6.66], "O55": [5.45, 2.81, 4.32], "O56": [4.13, 0.63, 3.37], "O64": [6.97, 1.29, 5.45], "O65": [5.1, 4.37, -0.27], "O67": [0.23, 5.18, 10.18], "O70": [8.83, 3.32, 7.79], "Si77": [6.66, 2.9, 5.42], "Si83": [5.9, 9.9, 7.48], "Si85": [7.28, 3.38, 8.32], "Si86": [9.42, 4.37, 5.27], "Si89": [11.49, 3.25, 4.58], "Si92": [8.01, 11.41, 5.59], "Si98": [2.71, 3.37, 8.25], "Si107": [6.57, 1.91, 0.96], "In110": [5.3, 1.71, 7.97]}}], "notes_on_the_results": {"warnings": ["HSE06 often shares a hole between two O in silica, as at five of our six sites of Al there, where spin resonance finds it on one."]}}